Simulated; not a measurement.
{"formula": "Ca2(Se2O5)(SeO3)", "space_group": "P-1", "property": "Bader charges", "method": {"name": "r²SCAN, with Bader's analysis of the density", "program": "our DFT code", "known_error": "In our tests on over 100 crystals, our DFT code's and VASP's mean charges of an element differed by 0.01 e in the median, and by about 0.3 e at most, in perchlorates, where our DFT code's match a calculation with all the electrons."}, "notes": ["Sites are numbered by element in the order of the structure's list, and are given only where an element's atoms differ by 0.05 e or more.", "A Bader charge is not an oxidation state: in a salt it's usually smaller, and in an alloy it also counts how the atoms share the space.", "Our own script averages the atoms' charges, and gives any maximum of the density on a bond between two like atoms of a non-metal or metalloid to those atoms.", "The remaining notes are on the crystal's structure and ground state.", "The gap in r²SCAN is typically 20 to 30% too narrow, by our tests."], "structure": {"cell": {"a": 5.52, "b": 8.255, "c": 8.726, "alpha": 92.82, "beta": 95.91, "gamma": 97.34}, "sites": [["Ca", "2i", 0.2079, 0.3392, 0.038], ["Ca", "2i", 0.258, 0.5441, 0.6525], ["Se", "2i", 0.2249, 0.1774, 0.4205], ["Se", "2i", 0.2736, 0.9435, 0.8179], ["Se", "2i", 0.3243, 0.6899, 0.2398], ["O", "2i", 0.005, 0.0223, 0.311], ["O", "2i", 0.0482, 0.3147, 0.4781], ["O", "2i", 0.0484, 0.5733, 0.1789], ["O", "2i", 0.1818, 0.7547, 0.8703], ["O", "2i", 0.2488, 0.0731, 0.963], ["O", "2i", 0.3673, 0.2669, 0.2797], ["O", "2i", 0.4114, 0.6266, 0.4159], ["O", "2i", 0.4903, 0.4178, 0.86]], "relaxed_in": "r²SCAN", "starting_structure": "a calculated one from the Materials Project"}, "values": {"mean_charges_e": {"Ca": 1.66, "Se": 2.05, "O": -1.18}, "charges_of_unlike_sites_e": {"O1": -1.07, "O2": -1.2, "O3": -1.23, "O4": -1.18, "O5": -1.15, "O6": -1.2, "O7": -1.2, "O8": -1.24}, "mean_basin_volumes_Å3": {"Ca": 11.8, "Se": 16.5, "O": 15.3}}, "ground_state": {"method": "r²SCAN", "program": "our DFT code", "energy_above_hull_meV_per_atom": 0, "magnetic_order": "none"}, "run_times": {"this_property": ["Our DFT code, r²SCAN single point with Bader charges (26 atoms, 112 k-points): 25 s on 16 vCPUs (Intel Xeon)."]}}